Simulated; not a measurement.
{"material": "amorphous SiO₂", "defect": "Sb in place of Si", "method": "These results are calculated by density functional theory, in the hybrid HSE06 unless a key names another functional. The film is modelled by 6 periodic cells, with no surface, which were chosen from 12 for a low energy, a wide gap and few dangling bonds. First the learned potential PET-MAD-S 1.6 quenched them from the melt at about 80 K/ps, with springs to keep hot anions from pairing. r²SCAN then aged each by keeping whichever of over 100 local disturbances lowered it, and r²SCAN+rVV10 relaxed it to zero stress. Plain r²SCAN then relaxed its atoms once more. Each site is a random Si atom of a cell. The film only relaxes about the defect, and isn't melted or annealed with it, so an impurity that was there during growth may be bonded otherwise. Our plane-wave PAW DFT code relaxed each charge at fixed volume and spin, first in r²SCAN (500 eV) from distorted starts and from the neighbouring charges' structures, and then in HSE06 (450 eV) from the best of those, at the k-point (¼, ¼, ¼), with Γ too for the band edges. Spin–orbit coupling and zero-point motion are left out. Charged cells have Kumagai and Oba's correction, and vertical levels that of Gake et al., both in our own code, with the film's dielectric constants from perturbation theory in r²SCAN, at Γ in one to three of its cells.", "known_error": "In our tests, mostly on vacancies, H and main-group guests in oxides and nitrides, a site's thermodynamic level in HSE06 moved by 0.05 eV in VASP at the same structures (root mean square), by 0.2 in a cell four times as large, and by 0.2 with 60% more starts, which moved a mean of six sites by 0.1. Most hardly moved, and a few by 1 eV or more. Those starts moved HSE06's vertical levels by 0.4 eV, and formation energies in both HSE06 and r²SCAN by 0.2, apart from two sites in Si₃N₄. Where we compared them, HSE06's gaps of such cells lay from about 1.5 eV under measured ones (SiO₂ and AlN) to about 1 over (Nb₂O₅), so whether a level near an edge is in a real film's gap isn't settled.", "check_against_measurements": "In HSE06, eleven vertical levels in amorphous oxides were 0.9 eV from measured absorption, photoemission and detrapping energies (root mean square), which misses our bar of 0.6, though an absorption also has the attraction that these leave out. The error in a change was 1.2 eV, against 2.1 for predicting none. HSE06's thermodynamic levels in two silicate glasses failed against redox potentials in melts: under 80% of pairs were in order, and changes were worse than predicting none. A melt compensates each charge and these cells don't, and the errors follow the defect's charge, by about 1 eV for each unit.", "warnings": ["Some of these results are doubtful; see the notes after them."], "definitions": "A level is the Fermi level at which two relaxed charges are equal in energy, whatever barrier lies between them. A vertical level keeps the atoms of its first charge, and has no attraction between electron and hole. Each method's edges are its own highest filled and lowest empty levels of the same cell with nothing added. They can be tail states, and they and the film's own traps can lie on the miscoordinated atoms that a fast quench leaves. U is the level at which a charge gains an electron less that at which it loses one. It is given only at sites where every carrier is on or beside the defect, and the spin on the Sb changes in both steps with no bond between anions made or broken, so its mean needn't be the difference of the mean levels. A carrier counts as spread if under about half of it lies in a sphere of 15 atoms' volume. So small a cell can't hold a shallow, hydrogen-like state. A state with no unpaired electron is spin-restricted. Each method has its own state of each charge, which is the lowest that it found, except that one with a spread carrier has to be 0.7 eV lower to count, and one with a carrier trapped elsewhere 0.5 eV. Charges that weren't tried can be lower, as the film itself can trap further carriers. A bond is any contact within 0.45 Å of the covalent radii's sum that no third atom bridges at over 80°. Formation energies have the Fermi level at the method's own valence edge, and exchange atoms with rhombohedral Sb and Si. They leave out what the glass itself gained, where undoing the defect shows a gain. If the Sb held all the change, its formal valence would be the charge plus 4. An atom's spin or share is that in its Voronoi cell.", "charges_tried": ["+1", "0", "−1"], "site": "4 of 6", "place_angstrom": [10.56, 6.99, 1.92], "bonds_of_the_Si_that_was_there_in_r2scan": "O at 1.62, O at 1.62, O at 1.62, O at 1.63 Å", "the_host_cells_atoms_by_number_of_bonds_in_r2scan": {"O": {"2": 72}, "Si": {"4": 36}}, "structure_before_relaxing_made_from_the_r2scan_host": {"lattice_angstrom": [[11.41, 0.223, 0.147], [0.223, 12.046, -0.093], [0.147, -0.094, 12.041]], "positions_angstrom": {"O1": [6.45, 6.72, 9.76], "O2": [2.23, 5.91, 9.3], "O3": [4.02, 2.93, 5.45], "O4": [10.4, 8.56, 7.47], "O5": [5.74, 7.65, 3.22], "O6": [7.11, 5.96, 4.76], "O7": [0.32, 7.21, 5.34], "O8": [8.82, 6.35, 10.98], "O9": [1.37, 2.46, 5.57], "O10": [2.19, 7.84, 0.59], "O11": [10.82, 7.59, 9.81], "O12": [8.54, 3.82, 3.38], "O13": [9.56, 9.75, 0.67], "O14": [0.62, 6.13, 2.06], "O15": [2.11, 3.49, 10.1], "O16": [2.99, 0.72, 0.73], "O17": [9.32, 1.79, 11.4], "O18": [7.53, 3.39, 10.34], "O19": [2.1, 5.39, -0.1], "O20": [8.38, 8.29, 9.2], "O21": [4.98, 0.57, 4.84], "O22": [0.73, 9.84, 1.33], "O23": [10.17, 10.09, 9.67], "O24": [11.16, 5.97, 7.54], "O25": [3.62, 11.52, 2.97], "O26": [10.0, 3.88, 6.52], "O27": [7.49, 8.54, 4.92], "O28": [10.43, 8.42, 2.69], "O29": [8.2, 3.86, 0.78], "O30": [3.13, 5.92, 2.19], "O31": [2.86, -0.24, 10.22], "O32": [2.95, 11.1, 7.57], "O33": [11.42, 5.29, 10.76], "O34": [10.65, 7.32, 0.34], "O35": [8.27, 2.16, 5.46], "O36": [7.47, 8.48, 11.68], "O37": [3.11, 10.21, 0.08], "O38": [9.35, 5.94, 2.15], "O39": [6.85, 1.59, 12.06], "O40": [8.44, 2.44, 8.03], "O41": [0.8, 11.22, 8.96], "O42": [5.89, 10.27, 3.75], "O43": [2.76, 7.3, 4.4], "O44": [5.35, 11.64, 11.32], "O45": [9.19, 6.81, 5.99], "O46": [11.1, 11.71, 11.49], "O47": [2.26, 4.69, 4.49], "O48": [6.73, 4.58, 8.16], "O49": [2.59, 4.38, 7.09], "O50": [1.54, 11.88, 5.49], "O51": [7.61, 9.15, 2.22], "O52": [5.39, 0.44, 1.81], "O53": [3.8, 2.08, 2.99], "O54": [6.28, 2.6, 3.87], "O55": [11.81, 1.99, 10.95], "O56": [10.29, 11.2, 2.79], "O57": [11.46, 3.49, 8.66], "O58": [3.84, 10.42, 5.31], "O59": [6.74, 5.4, 2.25], "O60": [1.11, 9.35, 10.81], "O61": [11.14, 1.33, 4.03], "O62": [2.44, 7.03, 6.97], "O63": [10.72, 1.42, 1.46], "O64": [1.68, 9.3, 5.96], "O65": [4.7, 5.42, 4.09], "O66": [1.8, 1.4, 8.53], "O67": [9.22, 4.8, 8.84], "O68": [4.54, 5.96, 8.07], "O69": [8.6, 1.27, 3.06], "O70": [7.46, 11.13, 0.4], "O71": [6.77, 7.05, 7.12], "O72": [10.57, 1.37, 6.57], "Si73": [7.89, 2.45, 3.93], "Si74": [8.23, 4.77, 2.11], "Si75": [3.82, 0.72, 2.11], "Si76": [6.12, 0.23, 0.39], "Si77": [1.97, 6.35, 1.17], "Si78": [8.0, 2.65, 11.69], "Si79": [2.95, 5.78, 7.85], "Si80": [3.76, 11.54, 11.54], "Si81": [0.41, 1.15, 5.37], "Si82": [2.25, 11.88, 8.77], "Si83": [7.95, 3.77, 8.85], "Si84": [1.83, 7.72, 5.65], "Si85": [2.46, 10.69, 6.08], "Si86": [10.61, 7.2, 6.61], "Si87": [1.05, 2.46, 9.49], "Si88": [4.66, 11.19, 4.19], "Si89": [10.52, 4.55, 7.9], "Si90": [2.54, 3.59, 5.66], "Si91": [7.95, 9.63, 0.71], "Si92": [9.93, 8.66, 9.0], "Si93": [10.43, 6.55, 10.97], "Si94": [10.15, 0.79, 2.86], "Si95": [11.5, 10.68, 10.33], "Si96": [10.6, 9.87, 1.92], "Si97": [6.05, 6.09, 3.54], "Si98": [10.74, 1.23, 11.89], "Si99": [1.75, 9.32, 0.18], "Si100": [3.17, 5.84, 3.8], "Si101": [6.7, 8.92, 3.54], "Si102": [7.73, 7.46, 10.43], "Si103": [1.66, 4.98, 10.49], "Si104": [4.8, 2.09, 4.31], "Si105": [9.32, 2.41, 6.65], "Si106": [7.63, 7.13, 5.74], "Si107": [6.13, 6.09, 8.27], "Sb108": [10.56, 6.99, 1.92]}}, "gap_in_hse06_ev": 7.47, "gap_in_r2scan_ev": 6.37, "levels": [{"charges": "+1/0", "above_valence_edge_in_hse06_ev": 2.22, "below_conduction_edge_in_hse06_ev": 5.25, "above_valence_edge_in_r2scan_ev": 1.23}, {"charges": "0/−1", "above_valence_edge_in_hse06_ev": 3.33, "below_conduction_edge_in_hse06_ev": 4.15, "above_valence_edge_in_r2scan_ev": 2.47}], "vertical_levels": [{"from_charge": "+1", "to_charge": "0", "above_valence_edge_in_hse06_ev": 4.56, "below_conduction_edge_in_hse06_ev": 2.91}, {"from_charge": "0", "to_charge": "+1", "above_valence_edge_in_hse06_ev": 0.4, "below_conduction_edge_in_hse06_ev": 7.07}, {"from_charge": "0", "to_charge": "−1", "above_valence_edge_in_hse06_ev": 4.78, "below_conduction_edge_in_hse06_ev": 2.69}, {"from_charge": "−1", "to_charge": "0", "above_valence_edge_in_hse06_ev": 2.08, "below_conduction_edge_in_hse06_ev": 5.39}], "u_by_charge_in_hse06_ev": {"0": 1.11}, "states_in_hse06": [{"charge": "+1", "unpaired_electrons": 0, "lowest_of_the_charges_tried_at_fermi_levels": "below 2.22 eV", "formation_energy_in_r2scan_ev": 4.47, "correction_included_in_hse06_ev": 0.55, "bonds_of_the_added_Sb": "O at 1.84, O at 1.85, O at 1.86, O at 1.87 Å", "unpaired_electrons_tried_in_either_method": [0], "starts": {"HSE06": 1, "r²SCAN": 7}, "largest_force_ev_per_angstrom": 0.02, "relaxed_positions_of_atoms_that_moved_over_0.15_angstrom": {"O13": [9.6, 9.69, 0.8], "O14": [0.76, 5.93, 2.09], "O17": [9.38, 1.95, 11.39], "O28": [10.55, 8.64, 2.95], "O29": [7.99, 3.82, 0.8], "O31": [2.99, -0.32, 10.14], "O34": [10.77, 7.39, 0.26], "O38": [9.02, 5.97, 2.15], "O39": [6.91, 1.46, 11.96], "O43": [2.62, 7.32, 4.32], "O44": [5.43, 11.5, 11.32], "O59": [6.5, 5.33, 2.32], "O65": [4.61, 5.5, 4.27], "Si74": [7.96, 4.68, 2.14], "Si96": [10.66, 10.03, 1.98]}}, {"charge": "0", "unpaired_electrons": 1, "carriers": "on or beside the defect", "lowest_of_the_charges_tried_at_fermi_levels": "above 2.22 eV and below 3.33 eV", "formation_energy_in_r2scan_ev": 5.7, "bonds_of_the_added_Sb": "O at 1.91, O at 1.92, O at 1.98, O at 2.00 Å", "atoms_with_most_spin": [{"atom": "Sb108", "spin": 0.44}, {"atom": "O38", "spin": 0.24, "from_the_added_atom_angstrom": 2.0, "bonds": "Si at 1.62, Sb at 2.00 Å"}, {"atom": "O28", "spin": 0.17, "from_the_added_atom_angstrom": 2.0, "bonds": "Si at 1.63, Sb at 1.98 Å"}], "unpaired_electrons_tried_in_either_method": [1], "starts": {"HSE06": 1, "r²SCAN": 17}, "largest_force_ev_per_angstrom": 0.014, "relaxed_positions_of_atoms_that_moved_over_0.15_angstrom": {"O4": [10.29, 8.46, 7.53], "O5": [5.7, 7.67, 3.39], "O7": [0.32, 7.12, 5.48], "O10": [2.02, 7.92, 0.65], "O11": [10.84, 7.69, 9.94], "O12": [8.38, 3.83, 3.37], "O13": [9.56, 9.81, 0.86], "O14": [0.76, 5.9, 2.02], "O16": [3.09, 0.67, 0.57], "O17": [9.57, 2.29, 11.44], "O18": [7.38, 3.18, 10.31], "O19": [2.32, 5.53, -0.18], "O20": [8.36, 8.35, 9.37], "O22": [0.76, 10.1, 1.28], "O23": [10.19, 10.18, 9.54], "O24": [11.09, 5.9, 7.69], "O25": [3.96, 11.44, 2.68], "O27": [7.52, 8.48, 5.09], "O28": [10.76, 8.68, 2.93], "O29": [7.53, 3.46, 0.87], "O30": [3.23, 6.05, 2.18], "O31": [3.06, -0.37, 10.06], "O32": [2.93, 11.16, 7.4], "O33": [11.54, 5.4, 10.85], "O34": [10.61, 7.42, 0.46], "O36": [7.56, 8.31, 11.87], "O38": [9.18, 5.44, 1.52], "O39": [7.37, 0.98, 11.67], "O42": [6.05, 10.27, 3.83], "O44": [5.45, 11.43, 11.29], "O46": [10.89, 11.87, 11.35], "O50": [1.51, 11.91, 5.33], "O51": [7.79, 8.84, 2.44], "O52": [5.52, 0.85, 1.53], "O55": [12.04, 1.96, 11.02], "O56": [10.37, 11.34, 2.88], "O58": [3.73, 10.39, 5.06], "O59": [6.59, 5.43, 2.3], "O60": [1.03, 9.5, 10.81], "O61": [11.12, 1.53, 4.01], "O66": [1.99, 1.45, 8.58], "O67": [9.2, 4.59, 8.96], "O70": [7.21, 10.83, 0.83], "O71": [6.86, 6.98, 7.24], "Si74": [7.92, 4.55, 2.0], "Si75": [3.95, 0.77, 1.93], "Si76": [6.23, 0.04, 0.33], "Si78": [7.99, 2.46, 11.61], "Si80": [3.85, 11.44, 11.43], "Si83": [7.9, 3.63, 8.87], "Si85": [2.41, 10.72, 5.93], "Si86": [10.58, 7.1, 6.72], "Si87": [1.19, 2.47, 9.54], "Si89": [10.51, 4.45, 8.03], "Si91": [7.99, 9.44, 0.94], "Si95": [11.46, 10.82, 10.28], "Si96": [10.7, 10.02, 2.01], "Si98": [10.81, 1.37, 11.87], "Si101": [6.76, 8.85, 3.7], "Sb108": [10.4, 6.84, 2.28]}}, {"charge": "−1", "unpaired_electrons": 0, "carriers": "on or beside the defect", "lowest_of_the_charges_tried_at_fermi_levels": "above 3.33 eV", "formation_energy_in_r2scan_ev": 8.16, "correction_included_in_hse06_ev": 0.27, "bonds_of_the_added_Sb": "O at 1.96, O at 1.98, O at 2.09, O at 2.18 Å", "unpaired_electrons_tried_in_either_method": [0, 2], "starts": {"HSE06": 1, "r²SCAN": 19}, "largest_force_ev_per_angstrom": 0.041, "relaxed_positions_of_atoms_that_moved_over_0.15_angstrom": {"O4": [10.38, 8.45, 7.62], "O7": [0.32, 7.11, 5.52], "O10": [1.98, 7.94, 0.63], "O11": [10.8, 7.69, 10.09], "O12": [8.37, 3.82, 3.32], "O13": [9.61, 9.88, 0.89], "O14": [0.76, 5.89, 2.0], "O16": [3.1, 0.66, 0.54], "O17": [9.54, 2.3, 11.43], "O18": [7.35, 3.18, 10.3], "O19": [2.35, 5.57, -0.19], "O20": [8.37, 8.34, 9.36], "O22": [0.8, 10.19, 1.25], "O24": [11.11, 5.9, 7.73], "O25": [3.99, 11.43, 2.66], "O27": [7.52, 8.48, 5.1], "O28": [10.88, 8.72, 2.94], "O29": [7.41, 3.35, 0.89], "O30": [3.24, 6.12, 2.16], "O31": [3.05, -0.38, 10.05], "O32": [2.9, 11.19, 7.39], "O33": [11.52, 5.41, 10.93], "O34": [10.49, 7.4, 0.6], "O36": [7.61, 8.34, 11.87], "O38": [9.24, 5.25, 1.34], "O39": [7.37, 0.93, 11.59], "O41": [0.84, 11.37, 8.96], "O42": [6.04, 10.26, 3.86], "O44": [5.46, 11.4, 11.26], "O45": [9.19, 6.7, 6.11], "O46": [10.88, 11.9, 11.35], "O50": [1.49, 11.94, 5.32], "O51": [7.82, 8.89, 2.45], "O52": [5.53, 0.84, 1.48], "O55": [12.03, 1.98, 11.04], "O56": [10.43, 11.37, 2.91], "O58": [3.7, 10.41, 5.05], "O60": [1.05, 9.54, 10.8], "O61": [11.11, 1.59, 4.01], "O62": [2.55, 7.15, 6.98], "O66": [1.99, 1.47, 8.61], "O67": [9.19, 4.59, 8.97], "O70": [7.23, 10.82, 0.82], "Si74": [7.97, 4.51, 1.9], "Si75": [3.97, 0.76, 1.91], "Si76": [6.24, 0.01, 0.29], "Si78": [7.95, 2.44, 11.6], "Si80": [3.86, 11.42, 11.41], "Si83": [7.88, 3.64, 8.87], "Si85": [2.39, 10.74, 5.92], "Si86": [10.59, 7.1, 6.77], "Si87": [1.19, 2.49, 9.56], "Si89": [10.5, 4.45, 8.05], "Si91": [8.06, 9.46, 0.95], "Si92": [9.94, 8.66, 9.16], "Si93": [10.43, 6.59, 11.23], "Si95": [11.45, 10.85, 10.29], "Si96": [10.77, 10.03, 2.06], "Si98": [10.78, 1.4, 11.88], "Si101": [6.79, 8.85, 3.7], "Sb108": [10.34, 6.75, 2.47]}}], "notes_on_the_results": {"warnings": ["HSE06 often shares a hole between two O in silica, as at five of our six sites of Al there, where spin resonance finds it on one."]}}